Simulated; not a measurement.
{"formula": "SrPdGa2", "space_group": "R-3m", "property": "Bader charges", "method": {"name": "r²SCAN, with Bader's analysis of the density", "program": "our DFT code", "known_error": "In our tests on over 100 crystals, our DFT code's and VASP's mean charges of an element differed by 0.01 e in the median, and by about 0.3 e at most, in perchlorates, where our DFT code's match a calculation with all the electrons."}, "notes": ["A Bader charge is not an oxidation state: in a salt it's usually smaller, and in an alloy it also counts how the atoms share the space.", "Our own script averages the atoms' charges, and gives any maximum of the density on a bond between two like atoms of a non-metal or metalloid to those atoms.", "Electrons between the atoms, as in an electride, count as an atom's unless the density has a maximum there."], "caution": "The crystal's structure or ground state is in some doubt; see the notes after the results.", "structure": {"cell": {"a": 4.315, "c": 16.819}, "sites": [["Sr", "3a", 0, 0, 0], ["Pd", "3b", 0, 0, 0.5], ["Ga", "6c", 0, 0, 0.2033]], "relaxed_in": "r²SCAN", "starting_structure": "a calculated one from the Alexandria database"}, "values": {"mean_charges_e": {"Sr": 1.37, "Pd": -1.01, "Ga": -0.18}, "mean_basin_volumes_Å3": {"Sr": 21.0, "Pd": 25.3, "Ga": 22.1}}, "ground_state": {"method": "r²SCAN", "program": "our DFT code", "energy_above_hull_meV_per_atom": 83, "magnetic_order": "ferromagnetic"}, "notes_on_the_results": {"notes": ["The remaining notes are on the crystal's structure and ground state.", "Another structure of this formula, one built by analogy with a form of SrPdIn₂, in space group Cmcm, lies 42 meV per atom below the crystal.", "DFT often gives a metal weak moments that the real one lacks, so this one's may not be real."]}, "run_times": {"this_property": ["Our DFT code, r²SCAN single point with Bader charges (4 atoms, 2,560 k-points, spin-polarised): 34 s on 16 vCPUs (Intel Xeon)."]}}